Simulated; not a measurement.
{"formula": "CeOsP2", "space_group": "R-3m", "property": "refractive index and optical absorption", "method": {"name": "r²SCAN by independent particles, moved to HSE06's gap, without excitons, local fields, phonons or spin–orbit coupling", "program": "dft", "known_error": "In our tests on 54 crystals with direct gaps over 1.2 eV, it missed the refractive index measured below the gap by 3% on average, while Abbe numbers were about a quarter too high, and absorption near the edge was often only half the measured."}, "notes": ["The onsets share the error of HSE06's gap. In our three tests on gaps that end in an empty f level, HSE06 without spin–orbit coupling lay 0 to 1.1 eV above the measured optical gap.", "Coordinates of k are in the reciprocal axes of the conventional cell.", "The remaining notes are on the crystal's structure and ground state.", "r²SCAN leaves the 4f electron of trivalent Ce at the Fermi level, which can make an insulator a metal. A partly filled 4f shell has several states in r²SCAN, and a calculation can end in one that is up to 0.1 eV per atom above the lowest."], "caution": "Some of these results are doubtful; see the notes after them.", "structure": {"cell": {"a": 3.893, "c": 16.022}, "sites": [["Ce", "3a", 0, 0, 0], ["Os", "3b", 0, 0, 0.5], ["P", "6c", 0, 0, 0.2271]], "relaxed_in": "r²SCAN", "starting_structure": "a calculated one from the Alexandria database"}, "values": {"refractive_index_at_long_wavelengths": 5.53, "electronic_permittivity": 30.6, "refractive_index_at_589_nm": 4.43, "refractive_index_at_589_nm_by_polarisation": {"across c": 4.63, "along c": 4.15}, "birefringence_at_long_wavelengths": 0.99, "birefringence_at_589_nm": 0.48, "abbe_number": null, "onset_of_direct_absorption_at_1_per_μm_eV": 1.01, "onset_above_band_gap_eV": 0.56, "onset_of_direct_absorption_at_10_per_μm_eV": 1.06, "direct_absorption_at_589_nm_per_μm": 86, "efficiency_of_an_ideal_solar_cell_0.5_μm_thick_by_direct_absorption_percent": 8.2}, "ground_state": {"method": "r²SCAN", "program": "dft", "energy_above_hull_meV_per_atom": 74, "magnetic_order": "none"}, "notes_on_the_results": {"notes": ["Every transition is moved up by 0.57 eV, which makes the least direct gap 1.01 eV, as in HSE06. The band gap in HSE06 is 0.45 eV, and without phonons nothing is absorbed between the two.", "The transition across r²SCAN's least direct gap, at a point near k = (0.2, 0, 0), is weak: its Kane energy 2|p|²/m is 0.17 eV, as a mean over polarisations (0.14 across c and 0.22 along c). That is summed over the 2 transitions within about 0.03 eV of the lowest. No transition at that point up to 3.0 eV higher has a mean Kane energy of 1 eV. But absorption is strong just above that gap, so the transition across the least direct gap doesn't describe the edge.", "Up to 8 eV, the mean ε₂, smoothed by 0.1 eV, has peaks of 52 at 1.6 eV and 15 at 4.5 eV.", "Light of 589 nm lies above the direct gap, so the index there is the real part of a complex one, which we haven't tested and which can change fast with the wavelength. The mean index doesn't rise from 656 nm to 486, where it is 4.40 and 2.72, so it has no Abbe number.", "Sunlight (AM1.5G) offers 66.8 mA/cm² above the band gap of 0.45 eV, of which a film 500 nm thick on a mirror, with no reflection at its front, absorbs 47.7 by direct transitions. With only the radiative loss of a perfect absorber with that gap, a film's efficiency would be 8.2%. With so indirect a gap a real film also absorbs with a phonon's help, as silicon does, and could be far more efficient. That is as uncertain as the absorption near the edge.", "The shift exceeds the gap that it corrects, so the strength of the absorption near the edge is uncertain. If p, d or f levels of Os form a band edge, spin–orbit coupling mixes them, which can brighten a weak or forbidden transition, though not one that parity forbids. r²SCAN misplaces the f levels of Ce, so the transitions from or to them are unreliable.", "Spin–orbit coupling, which is left out, narrows the least direct gap by 0.11 eV, and may move the onsets by as much.", "The remaining notes are on the crystal's structure and ground state.", "In r²SCAN, a gap as narrow as this crystal's is often half the real one, or less."]}, "run_times": {"this_property": ["HSE06 single point with band energies (4 atoms, 196 k-points, bands at 5 k-points): 60 s on 16 vCPUs (Intel Xeon).", "r²SCAN single point with independent-particle optics (4 atoms, 500 k-points, 51 bands, k·p interpolation between the k-points): 25 s on 4 vCPUs (Intel Xeon).", "r²SCAN single point with independent-particle optics (4 atoms, 500 k-points, 1 k-point for the optics, 23 empty bands): 11 s on 4 vCPUs (Intel Xeon).", "Together these used 18 vCPU-minutes."]}}